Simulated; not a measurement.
{"formula": "SrZnTeO5", "space_group": "C2/c", "property": "phonon spectrum", "method": {"name": "harmonic phonons by finite displacements in r²SCAN", "program": "Our DFT code for the forces and phonopy 4.13 for the interpolation, with our own scripts for the force constants and sums", "known_error": "In our tests of r²SCAN, 11 of 136 crystals with a measured structure had an imaginary mode, and in 7 crystals whose lowest mode was at 20i to 73i cm⁻¹, VASP's lay within 9 cm⁻¹ of it."}, "notes": ["The force constants are from frozen waves at 6 distinct wavevectors, on a superlattice that is at least 11 Å across.", "The LO–TO splitting is from Born charges and ε∞ found by perturbation theory in our DFT code with r²SCAN.", "The zone's boundary is listed only where a wave doubles the cell.", "The dispersion's lines are in the reciprocal axes of the conventional cell, and run from Γ up to the wave that doubles the primitive cell. A point with * is interpolated, which is least sure for the lowest branches, and can make a real mode imaginary. At ζ = 0 the longitudinal modes have their shift for that direction. A mode with * that lies below the lowest calculated one may be the interpolation's own error.", "A negative frequency is an imaginary one.", "Wavevectors q are in the reciprocal axes of the conventional cell. After ≡ comes the shortest equivalent one.", "The values leave out spin–orbit coupling.", "The remaining notes are on the crystal's structure and ground state.", "The gap of an oxide of Zn, Cd, In or tetravalent Sn in r²SCAN is often half the real one."], "caution": "Some of these results are doubtful; see the notes after them.", "values": {"has_imaginary_modes": true, "most_imaginary_frequency_cm-1": -22, "most_imaginary_at": "q = (1, 0, 0) ≡ (0, 1, 0)", "highest_frequency_cm-1": 794, "optical_frequencies_at_gamma_cm-1": [53, 62, 65, 123, 124, 137, 143, 163, 178, 179, 181, 200, 207, 214, 216, 233, 234, 246, 287, 289, 315, 329, 349, 358, 373, 387, 395, 399, 420, 439, 451, 464, 473, 479, 511, 605, 621, 628, 636, 653, 659, 724, 740, 740, 792], "frequencies_at_zone_boundary_cm-1": {"q = (1, 0, 0) ≡ (0, 1, 0)": [-22, 48, 78, 94, 96, 121, 128, 140, 148, 150, 158, 174, 183, 186, 187, 193, 207, 213, 243, 250, 255, 283, 295, 316, 323, 337, 356, 370, 392, 395, 402, 405, 453, 473, 477, 487, 488, 539, 620, 625, 642, 657, 678, 721, 722, 736, 741, 788], "q = (1/2, 1/2, 0)": [32, 67, 72, 95, 97, 100, 114, 125, 137, 148, 156, 170, 172, 183, 199, 204, 210, 218, 225, 247, 254, 286, 299, 312, 330, 338, 364, 371, 377, 393, 404, 410, 449, 458, 479, 485, 501, 521, 609, 626, 641, 658, 675, 701, 718, 732, 762, 792], "q = (1/2, 1/2, 1/2)": [42, 58, 80, 92, 104, 106, 129, 132, 140, 145, 156, 163, 172, 183, 203, 204, 216, 218, 226, 236, 250, 258, 328, 330, 346, 346, 356, 357, 381, 386, 403, 408, 451, 456, 479, 487, 493, 530, 610, 633, 644, 648, 655, 684, 733, 738, 779, 783], "q = (0, 0, 1/2)": [50, 50, 76, 76, 96, 96, 119, 119, 150, 150, 160, 160, 194, 194, 203, 203, 204, 204, 219, 219, 261, 261, 320, 320, 361, 361, 375, 375, 394, 394, 422, 422, 447, 447, 458, 458, 503, 503, 611, 611, 643, 643, 678, 678, 737, 737, 788, 788], "q = (1, 0, 1/2) ≡ (0, 1, 1/2)": [61, 61, 103, 103, 109, 109, 132, 132, 152, 152, 155, 155, 165, 165, 202, 202, 224, 224, 241, 241, 257, 257, 330, 330, 345, 345, 355, 355, 384, 384, 399, 399, 459, 459, 480, 480, 510, 510, 641, 641, 643, 643, 678, 678, 730, 730, 778, 778]}, "dispersion_cm-1": {"(ζ, 0, 0)": {"ζ = 0": [0, 0, 0, 53, 62, 68, 124, 125, 137, 143, 163, 179, 181, 189, 200, 214, 216, 224, 233, 234, 246, 287, 303, 315, 329, 356, 358, 373, 387, 395, 399, 420, 451, 464, 473, 479, 498, 511, 605, 621, 628, 639, 653, 711, 740, 740, 757, 792], "ζ = 1/2*": [34, 58, 76, 82, 97, 110, 122, 126, 139, 146, 160, 168, 169, 184, 201, 205, 208, 218, 219, 249, 254, 285, 301, 313, 327, 338, 367, 372, 379, 393, 404, 410, 446, 457, 478, 486, 507, 516, 620, 626, 642, 645, 666, 712, 721, 731, 756, 792], "ζ = 1": [-22, 48, 78, 94, 96, 121, 128, 140, 148, 150, 158, 174, 183, 186, 187, 193, 207, 213, 243, 250, 255, 283, 295, 316, 323, 337, 356, 370, 392, 395, 402, 405, 453, 473, 477, 487, 488, 539, 620, 625, 642, 657, 678, 721, 722, 736, 741, 788]}, "(0, ζ, 0)": {"ζ = 0": [0, 0, 0, 53, 62, 65, 123, 124, 137, 143, 163, 178, 179, 181, 201, 207, 216, 233, 234, 237, 255, 287, 289, 315, 335, 349, 358, 373, 387, 399, 410, 422, 439, 451, 467, 479, 511, 521, 605, 621, 628, 636, 659, 724, 726, 740, 753, 792], "ζ = 1/2*": [-27, 32, 59, 73, 97, 106, 122, 129, 146, 146, 152, 170, 172, 185, 200, 201, 211, 224, 237, 239, 260, 288, 292, 316, 330, 346, 354, 371, 387, 403, 404, 409, 444, 468, 472, 477, 502, 532, 614, 623, 642, 646, 658, 723, 727, 739, 747, 790], "ζ = 7/12*": [-28, 36, 65, 77, 99, 120, 122, 133, 144, 147, 150, 169, 172, 186, 197, 198, 211, 224, 239, 239, 260, 287, 293, 316, 329, 343, 355, 370, 387, 401, 404, 408, 446, 471, 474, 476, 500, 534, 616, 622, 643, 653, 657, 722, 728, 736, 746, 790], "ζ = 1": [-22, 48, 78, 94, 96, 121, 128, 140, 148, 150, 158, 174, 183, 186, 187, 193, 207, 213, 243, 250, 255, 283, 295, 316, 323, 337, 356, 370, 392, 395, 402, 405, 453, 473, 477, 487, 488, 539, 620, 625, 642, 657, 678, 721, 722, 736, 741, 788]}, "(0, 0, ζ)": {"ζ = 0": [0, 0, 0, 53, 62, 74, 123, 124, 137, 143, 163, 178, 179, 181, 200, 207, 214, 216, 233, 234, 246, 288, 315, 329, 337, 358, 373, 386, 395, 399, 419, 420, 448, 451, 464, 473, 479, 511, 605, 621, 628, 640, 653, 710, 740, 740, 776, 792], "ζ = 1/4*": [23, 40, 65, 67, 84, 86, 104, 126, 138, 155, 159, 172, 183, 191, 199, 206, 208, 214, 228, 228, 251, 275, 321, 326, 340, 365, 371, 387, 388, 399, 420, 420, 447, 452, 454, 467, 490, 509, 607, 618, 636, 641, 657, 702, 737, 739, 781, 792], "ζ = 1/2": [50, 50, 76, 76, 96, 96, 119, 119, 150, 150, 160, 160, 194, 194, 203, 203, 204, 204, 219, 219, 261, 261, 320, 320, 361, 361, 375, 375, 394, 394, 422, 422, 447, 447, 458, 458, 503, 503, 611, 611, 643, 643, 678, 678, 737, 737, 788, 788]}}, "density_of_states": {"bin_width_cm-1": 40, "percent_of_modes": [1, 5, 7, 10, 8, 9, 5, 2, 8, 8, 4, 6, 5, 1, 0, 5, 5, 2, 5, 3], "percent_imaginary": 0.1}, "mean_frequency_cm-1": null, "zero_point_energy_meV_per_atom": null, "vibrational_entropy_J_per_K_mol_atoms": null, "isochoric_heat_capacity_J_per_K_mol_atoms": null}, "structure": {"cell": {"a": 6.773, "b": 9.397, "c": 7.418, "beta": 113.18}, "sites": [["Sr", "4e", 0, 0.334, 0.25], ["Zn", "4e", 0, 0.6911, 0.25], ["Te", "4a", 0, 0, 0], ["O", "4e", 0, 0.0655, 0.25], ["O", "8f", 0.094, 0.1902, 0.586], ["O", "8f", 0.206, 0.4464, 0.9222]], "relaxed_in": "r²SCAN", "starting_structure": "a calculated one from the Alexandria database"}, "ground_state": {"method": "r²SCAN", "program": "our DFT code", "energy_above_hull_meV_per_atom": 5, "magnetic_order": "none"}, "notes_on_the_results": {"notes": ["There are imaginary modes at 1 of the 6 wavevectors that were calculated. The lowest calculated mode is 22i cm⁻¹ at the zone-boundary point q = (1, 0, 0) ≡ (0, 1, 0). It has 60% of its kinetic energy on Sr, 27% on O and 14% on Zn. So the crystal would probably distort at 0 K, unless zero-point motion prevents it. Heat can make such a structure stable, which harmonic phonons can't show.", "The optical frequencies at Γ are without the shift of the longitudinal modes, which takes none above the highest.", "The sums over the modes don't count as values, since they need every mode to be real. With every imaginary mode taken as a real one of the same size, the sums over the zone give a mean frequency of 353 cm⁻¹, a zero-point energy of 65.6 meV per atom, and at 298 K an entropy of 20.9 and a heat capacity of 19.1 J/(K·mol of atoms). The lowest gap in the spectrum runs from 426 to 439 cm⁻¹."]}, "run_times": {"this_property": ["Our DFT code, r²SCAN single point (16 atoms, 128 k-points): 24 s on 4 vCPUs (AMD EPYC).", "Our DFT code, r²SCAN single point, 121 runs: from 11 s (16 atoms, 128 k-points) to 28 s (32 atoms, 64 k-points) on 16 vCPUs (AMD EPYC), summing to 42 min.", "Our DFT code, r²SCAN DFPT permittivity and Born charges with their ground state (16 atoms, 84 k-points, further k-points of its own for the field's response): 25 s on 16 vCPUs (AMD EPYC).", "phonopy, phonon spectrum and thermal properties from given force constants (16 atoms): 6 s on 4 vCPUs (AMD EPYC).", "phonopy, phonon density of states from given force constants (16 atoms): 4 s on 4 vCPUs (AMD EPYC).", "phonopy, phonon dispersion from given force constants (16 atoms): 1 s on 4 vCPUs (AMD EPYC).", "Together these used 11 vCPU-hours."]}}